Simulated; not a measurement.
{"formula": "NaPr(SeO4)2", "space_group": "P-1", "property": "point defect", "of": {"defect": "Ho on Pr's site"}, "method": {"name": "r²SCAN supercell at one k-point, searched from several starting structures in PBEsol, corrected for its size, and set against HSE06's band edges, with the 4f electrons of Ho held in the core, as many as Ho³⁺ has", "program": "VASP 6.6.1, with our DFT code for the band edges and the permittivity, and pydefect 0.10.1 for the correction", "known_error": "This sort of defect wasn't checked systematically, but donors' levels deeper than 0.1 eV were 0.4 eV from measured ones on average, and anion vacancies' 0.6 eV; any level at which the 4f shell of Ho gains or loses an electron is missing, and so is any charge that needs one; formation energies were 0.5 eV off for Schottky and Frenkel pairs, nearly all in halides, and a like calculation of neutral oxygen vacancies was 0.8 eV off."}, "notes": ["Charges from +2 to −2 were calculated, in a supercell of 72 atoms whose images lie 9.7 Å apart. There, at one mean-value k-point, away from Γ, VASP relaxed 19 defect structures with PBEsol, and then, with r²SCAN, the best at each charge that the defect held. A relaxation stops, often at its first step in the second functional, once it is predicted to gain under 4 meV more in the first or 8 meV in the second, and that gain is counted. One that runs out of steps may have up to 50 meV left. The size correction (after Kumagai and Oba) uses a static permittivity of 6.9 to 9.5 by axis.", "Aligned by the mean electrostatic potential, HSE06's valence-band top lies 0.84 eV below r²SCAN's, and its conduction-band bottom 0.49 eV above r²SCAN's, whose gap is 4.45 eV with the supercell's settings. The 4f electrons of Pr are held in the core, so any band edge, level or trapping that they would bring is left out. Unless it is said below, a deep level stays put while those edges move, so its depth changes by that edge's shift.", "The remaining notes are on the crystal's structure and ground state.", "Pr is calculated as trivalent, with its 4f electrons held in the core, so their moment and levels are left out. Its PAW file is pslibrary's, regenerated with an added f projector that was set by agreement with VASP.", "Pr's filled 4f level can really lie above the anions' bands, and narrow the gap greatly.", "The gap in r²SCAN is usually too narrow, unless a real 4f level lies inside it."], "caution": "Some of these results are doubtful; see the notes after them.", "values": {"host_band_gap_eV": 5.78, "stable_charges": [0, -2], "transition_levels": [{"charges": "0/-2", "above_valence_band_eV": 4.13, "below_conduction_band_eV": 1.65}], "formation_energy_with_fermi_level_at_valence_band_top_eV": {"0": 0.48, "-2": 8.74}, "formation_energy_with_fermi_level_in_mid_gap_eV": 0.48, "growth_for_these_energies": {"chemical_potentials_from_elements_at_0_K_eV": {"Ho": -10.49, "Pr": -10.04}, "in_equilibrium_with": ["solid Na₂SeO₄ from the Materials Project", "solid Pr₂(SeO₃)₃ from the Materials Project", "solid Ho₂(SeO₃)₃ from the Materials Project"]}}, "structure": {"cell": {"a": 6.611, "b": 7.158, "c": 7.382, "alpha": 80.85, "beta": 82.91, "gamma": 89.58}, "sites": [["Na", "2i", 0.0723, 0.1915, 0.2171], ["Pr", "2i", 0.3566, 0.694, 0.3009], ["Se", "2i", 0.1339, 0.3146, 0.7162], ["Se", "2i", 0.4274, 0.7856, 0.7883], ["O", "2i", 0.0058, 0.8534, 0.3381], ["O", "2i", 0.0327, 0.5161, 0.2613], ["O", "2i", 0.2575, 0.2443, 0.8932], ["O", "2i", 0.2725, 0.7972, 0.9784], ["O", "2i", 0.2859, 0.7865, 0.6201], ["O", "2i", 0.3213, 0.3871, 0.5481], ["O", "2i", 0.4096, 0.0356, 0.2593], ["O", "2i", 0.4358, 0.4052, 0.1812]], "relaxed_in": "r²SCAN", "starting_structure": "a calculated one from the Materials Project"}, "ground_state": {"method": "r²SCAN", "program": "our DFT code", "energy_above_hull_meV_per_atom": 0, "magnetic_order_without_4f_moments": "none"}, "notes_on_the_results": {"notes": ["The level (0/−2) takes more than one electron at once (negative U), and there the charge −1 lies 1.63 eV higher.", "At a charge of 0, it has 9 O at 2.29 to 2.94 Å, where Pr had 9 O at 2.40 to 2.77 Å. At a charge of −2, it has 8 O at 2.30 to 2.50 Å, where Pr had 9 O at 2.40 to 2.77 Å (of which 1 O is now 3.64 Å away), and lies 0.3 Å off the site, and one O atom has moved 1.5 Å off its site. At a charge of +1 the defect has the localised hole. 76% of its orbital is on one O, with 12% on another O nearby. The first O's bond to Se, of 1.63 Å, lengthens by 0.09 Å, its bond to Na, of 2.44 Å, lengthens by 0.18 Å, and its bond to Ho, of 2.94 Å, lengthens by 0.50 Å. The O moves 0.32 Å relative to those neighbours.", "By these energies the crystal can't form from O₂ at 1000 K and 1 bar (−1.10 eV for O), so the growth that needs the least of that gas is taken, whether or not it is the best. The competing phases have Pr only as trivalent, so a real phase with another valence could raise the defect's least cost.", "The following capture's numbers are only for information, and aren't settled, since the energy of one of its two charges isn't. At a charge of +1 the defect can capture an electron from the conduction-band bottom, which frees 4.81 eV. The atoms then move, by 4.5 amu^½ Å in mass-weighted distance, and give 1.40 eV to phonons, so the emission peaks at 3.40 eV. Of that relaxation, 0.39 eV is the correction for the cell's size, mostly for the ions' polarisation beyond it. The motion and its forces are only those within the cell. By the forces that set off that motion, the phonons' mean energy is 64 meV, and so the Huang–Rhys factor is 22. That makes the band 0.71 eV wide at half its height in the cold, and 0.77 eV at 300 K. The two states' parabolas cross 2.1 eV up, which is the classical barrier to capture without light. Any error in HSE06's gap passes into these energies.", "The 4f electrons of Ho are held in the core, so any band edge, level or trapping that they would bring is left out. A real Pr ion may take a hole itself, and turn tetravalent, so a state or level that has holes on other atoms may not be real.", "A hole traps itself beside it by 0.97 eV, and in the perfect crystal by 0.90 eV, so the defect hardly binds it, and the energy and levels at a charge of +1 aren't counted.", "These numbers aren't settled, and are only for information. With the Fermi level at the valence-band top, the formation energy came out at −0.49 eV at a charge of +1. A localised carrier's energy is from an orbital of the distorted cell without it, and moves with its band edge from r²SCAN to HSE06. Counted from the valence-band top, the runs put the level (+1/0) at 0.97 eV.", "With the Fermi level at the valence-band top, the formation energy is 6.24 eV at a charge of −1. By these runs that charge is never stable.", "With the Fermi level less than 1.41 eV below the conduction-band bottom its energy is below zero, so it would form until it had pushed the Fermi level back.", "By this method, the last electron at a charge of −2 is bound hardly more deeply, if at all, than one that traps itself in the perfect crystal, which gains 1.74 eV with its self-interaction avoided. So it may belong or pass to the host, and that charge may not be stable. An electron that might trap itself beside it wasn't sought. Only the nearest neighbours are listed, so longer bonds may be left out. HSE06 often makes so wide a gap too narrow, by a few tenths of an eV or, in the widest, by over 2 eV, so levels may lie further from one edge or both than is given, and one just inside the true gap may be missed. The edges' error also passes into the formation energies of charged states, and of those with a shallow or localised carrier."]}, "run_times": {"this_property": ["Our DFT code, r²SCAN single point (24 atoms, 36 k-points): 24 s on 4 vCPUs (AMD EPYC).", "Our DFT code, HSE06 single point (24 atoms, 16 k-points): 1.8 min on 16 vCPUs (AMD EPYC).", "Our DFT code, r²SCAN single point with band energies (24 atoms, 60 k-points, bands at 4 k-points): 10 s on 16 vCPUs (AMD EPYC).", "Our DFT code, r²SCAN DFPT Γ-point phonons, permittivity and Born charges with their ground state (24 atoms, 36 k-points, 4×4×4 k-mesh for the field's response in a reduced basis): 30 min on 16 vCPUs (AMD EPYC).", "pydefect, finite-size charge corrections, 26 runs: 2 to 5 s each on 4 vCPUs (AMD EPYC), summing to 76 s.", "Its runs, timed or not, include those on the perfect crystal, and any on an element, but not those behind its hull of competing phases."]}}